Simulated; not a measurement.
{"formula": "Y4TiO4Se4", "space_group": "C2/m", "property": "electronic permittivity and Born charges", "method": {"name": "HSE06 perturbation theory, with the ions held, on the structure from r²SCAN", "program": "dft", "known_error": "In our tests of HSE06 on 19 crystals without moments, the electronic permittivity was typically 2% from the measured one, and at worst 35% too low."}, "notes": ["Those differ slightly, which adds to the error of any difference between the runs, and can by itself fail a check.", "The indices and the reflectance, at normal incidence, hold well below the gap and above the vibrations, and the polarisability is by Clausius and Mossotti's relation. A single permittivity is a mean over directions, and the single index and the reflectance follow from the mean electronic permittivity. The principal indices are listed lowest first, and the birefringence is their spread.", "Tensors have x along a and y in the plane of a and b, and a Born tensor is that of the atom at its site's listed position, with a row for each direction of the field. An element's sites are numbered in the structure's order."], "caution": "Some of these results are doubtful; see the notes after them.", "values": {"electronic_permittivity": 6.67, "refractive_index": 2.58, "principal_refractive_indices": [2.301, 2.475, 2.932], "birefringence": 0.631, "reflectance_below_the_gap": 0.195, "electronic_polarisability_Å3_per_formula_unit": 38.8, "electronic_permittivity_tensor": [[5.83, 0, 0.4], [0, 8.59, 0], [0.4, 0, 5.59]], "born_charges_e": [{"site": "Y1", "mean": 4.13, "tensor": [[4.08, 0, 0.9], [0, 4.32, 0], [0.85, 0, 3.99]]}, {"site": "Y2", "mean": 3.9, "tensor": [[3.66, 0, -0.48], [0, 3.98, 0], [-0.62, 0, 4.06]]}, {"site": "Ti", "mean": 5.47, "tensor": [[2.96, 0, -0.66], [0, 8.7, 0], [0.05, 0, 4.75]]}, {"site": "O1", "mean": -2.98, "tensor": [[-1.99, 0, 0.54], [0, -2.71, 0], [0.44, 0, -4.25]]}, {"site": "O2", "mean": -2.87, "tensor": [[-3.09, 0, -0.05], [0, -2.79, 0], [-0.13, 0, -2.75]]}, {"site": "Se1", "mean": -2.39, "tensor": [[-2.62, 0, -0.23], [0, -2.8, 0], [-0.13, 0, -1.75]]}, {"site": "Se2", "mean": -2.52, "tensor": [[-1.52, 0, -0.34], [0, -4.35, 0], [-0.45, 0, -1.68]]}]}, "structure": {"cell": {"a": 15.686, "b": 3.719, "c": 9.623, "beta": 117.78}, "sites": [["Y", "4i", 0.2227, 0, 0.3284], ["Y", "4i", 0.4745, 0, 0.6688], ["Ti", "2a", 0, 0, 0], ["O", "4i", 0.0519, 0, 0.2223], ["O", "4i", 0.3173, 0, 0.59], ["Se", "4i", 0.1162, 0, 0.6332], ["Se", "4i", 0.3774, 0, 0.9837]], "relaxed_in": "r²SCAN", "starting_structure": "a guess, made by putting other elements into another crystal's structure, and relaxing or resizing it with learned potentials"}, "ground_state": {"method": "r²SCAN", "program": "dft", "energy_above_hull_meV_per_atom": 0, "magnetic_order": "none"}, "notes_on_the_results": {"notes": ["The field's first k-mesh was too coarse, so HSE06's response is from a finer one.", "Where the gap without exact exchange is narrow or closed, as it is here, HSE06's electronic permittivity can be far off.", "The structure's stability wasn't tested in HSE06. In r²SCAN a vibration at Γ is imaginary, at 120i cm⁻¹.", "The remaining notes are on the crystal's structure and ground state.", "At its size, the gap in r²SCAN is typically 20 to 40% too narrow, by our tests, and can be under half the real one."]}, "run_times": {"this_property": ["HSE06 single point (13 atoms, 36 k-points): 19 s on 16 vCPUs (AMD EPYC).", "HSE06 DFPT permittivity and Born charges with their ground state (13 atoms, 36 k-points): 13 min on 32 vCPUs (AMD EPYC).", "r²SCAN DFPT permittivity and Born charges with their ground state (13 atoms, 36 k-points): 91 s on 16 vCPUs (AMD EPYC).", "r²SCAN DFPT permittivity and Born charges with their ground state (13 atoms, 160 k-points, 810-point k-mesh for the density and further k-points of its own for the field's response): 6.5 min on 16 vCPUs (AMD EPYC).", "HSE06 DFPT permittivity and Born charges with their ground state (13 atoms, 120 k-points, further k-points of its own for the field's response): 23 min on 32 vCPUs (AMD EPYC).", "Together these used 22 vCPU-hours."]}}